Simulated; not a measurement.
{"formula": "MgZn3Se4", "space_group": "P-43m", "property": "point defect", "of": {"defect": "Zn on Mg's site"}, "method": {"name": "r²SCAN supercell at one k-point, searched from several starting structures in PBEsol, corrected for its size, and set against HSE06's band edges, with the energies of the states that are stable or nearly so from a larger supercell of 96 atoms", "program": "VASP 6.6.1, with our DFT code for the band edges and the permittivity, and pydefect 0.10.1 for the correction", "known_error": "This sort of defect wasn't checked systematically, but donors' levels deeper than 0.1 eV were 0.4 eV from measured ones on average, and anion vacancies' 0.6 eV; formation energies were 0.5 eV off for Schottky and Frenkel pairs, nearly all in halides, and a like calculation of neutral oxygen vacancies was 0.8 eV off; those tests had no larger supercell."}, "notes": ["An electron that might trap itself beside it wasn't sought. Only the nearest neighbours are listed, so longer bonds may be left out. HSE06 often makes so wide a gap too narrow, by a few tenths of an eV or, in the widest, by over 2 eV, so levels may lie further from one edge or both than is given, and one just inside the true gap may be missed. The edges' error also passes into the formation energies of charged states, and of those with a shallow or localised carrier.", "The remaining notes are on the crystal's structure and ground state.", "The gap in r²SCAN is typically 20 to 30% too narrow, by our tests."], "caution": "Some of these results are doubtful; see the notes after them.", "values": {"host_band_gap_eV": 2.63, "stable_charges": [0], "transition_levels": [], "formation_energy_with_fermi_level_at_valence_band_top_eV": {"+2": 0.7, "0": -0.07}, "formation_energy_with_fermi_level_in_mid_gap_eV": -0.07, "growth_for_these_energies": {"favours_the_defect": "most", "chemical_potentials_from_elements_at_0_K_eV": {"Zn": 0.0, "Mg": -1.24}, "in_equilibrium_with": ["the phases into which the crystal would decompose, in its place", "solid ZnSe from the Materials Project"]}}, "structure": {"cell": {"a": 5.738}, "sites": [["Mg", "1a", 0, 0, 0], ["Zn", "3c", 0, 0.5, 0.5], ["Se", "4e", 0.2562, 0.2562, 0.2562]], "relaxed_in": "r²SCAN", "starting_structure": "an ordered model of a disordered alloy, made by putting other elements into a structure from the Materials Project or the Crystallography Open Database and relaxing it with the learned potential PET-OMat"}, "ground_state": {"method": "r²SCAN", "program": "our DFT code", "energy_above_hull_meV_per_atom": 14, "magnetic_order": "none"}, "notes_on_the_results": {"notes": ["Charges from +2 to −2 were calculated, in a supercell of 48 atoms whose images lie 9.9 Å apart. There, at one mean-value k-point, away from Γ, VASP relaxed 16 defect structures with PBEsol, and then, with r²SCAN, the best at each charge that the defect held. A relaxation stops, often at its first step in the second functional, once it is predicted to gain under 4 meV more in the first or 8 meV in the second, and that gain is counted. One that runs out of steps may have up to 50 meV left. The size correction (after Kumagai and Oba) uses a static permittivity of 8.8.", "Aligned by the mean electrostatic potential, HSE06's valence-band top lies 0.34 eV below r²SCAN's, and its conduction-band bottom 0.17 eV above r²SCAN's, whose gap is 2.12 eV with the supercell's settings. Unless it is said below, a deep level stays put while those edges move, so its depth changes by that edge's shift.", "With r²SCAN, VASP also relaxed the states that are stable or nearly so in a larger supercell, of 96 atoms whose images lie 14.1 Å apart, and corrected them likewise. That changed their energies by 0.00 eV at 0. The results include those changes, while the structures and any other state's energy are the first cell's. Counting from the valence-band top, the first cell alone gave no level in the gap.", "The defect is neutral at every Fermi level, with no level in the gap. No positive state was found to be stable in the gap (though the crossing (+2/0) lies only 0.39 eV inside the valence band).", "At a charge of 0, it has 4 Se at 2.45 Å, where Mg had 4 Se at 2.55 Å.", "At a charge of +2 it or the atoms near it can rearrange, but the best such structure that was found misses being stable by 0.77 eV where it comes nearest: it has 4 Se at 2.35 to 2.55 Å, where Mg had 4 Se at 2.55 Å, and lies 0.5 Å off the site, and 2 Se atoms have moved 0.9 Å off their sites.", "These energies put the crystal 14 meV per atom above its competing phases of other formulas, which is within the functional's error, so it is taken as level with them, which narrows the chemical potentials' range or fixes them.", "With the Fermi level at the valence-band top, the formation energy is 4.16 eV at a charge of −1 and 7.21 eV at −2. By these runs those charges are never stable, and in a larger cell the defect may not keep them.", "When neutral it costs about nothing, so it mixes freely with the host.", "Another form of this crystal is 2 meV per atom lower, so this one may be unstable to a distortion that this supercell can't hold."]}, "run_times": {"this_property": ["Our DFT code, r²SCAN single point (8 atoms, 54 k-points): 3 s on 4 vCPUs (AMD EPYC 9R45).", "Our DFT code, HSE06 single point (8 atoms, 54 k-points): 18 s on 16 vCPUs (AMD EPYC).", "Our DFT code, r²SCAN single point with band energies (8 atoms, 5×5×5 k-mesh, bands at 4 k-points): 8 s on 4 vCPUs (AMD EPYC).", "Our DFT code, r²SCAN DFPT Γ-point phonons, permittivity and Born charges with their ground state (8 atoms, 5×5×5 k-mesh, further k-points of its own for the field's response): 76 s on 4 vCPUs (Intel Xeon 6975P-C).", "pydefect, finite-size charge corrections, 18 runs: 1 to 4 s each on 4 vCPUs, summing to 35 s.", "Its runs, timed or not, include those on the perfect crystal, and any on an element, but not those behind its hull of competing phases."]}}